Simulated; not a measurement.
{"formula": "Mg5Ir", "space_group": "C2/m", "property": "plasma frequency and Fermi velocity", "method": {"name": "r²SCAN", "program": "The DFT code and BoltzTraP2 26.3.1", "known_error": "In our tests on 28 metals, its plasma frequencies missed the measured ones by 13% in the median and were mostly too high, most of all in the magnets Fe and FeSn, at 1.7 and 2.6 times the measured."}, "notes": ["BoltzTraP2 interpolated the bands from 1411 irreducible k-points. The sums over the Fermi surface are at 300 K, without spin–orbit coupling. The plasma frequency is Drude's, unscreened. All electrons are taken to have one mean free path λ, which isn't calculated. Correlations that make electrons heavier are left out."], "structure": {"cell": {"a": 10.57, "b": 3.22, "c": 7.29, "beta": 110.69}, "sites": [["Mg", "2a", 0, 0, 0], ["Mg", "4i", 0.3393, 0, 0.2082], ["Mg", "4i", 0.356, 0, 0.6409], ["Ir", "2c", 0, 0, 0.5]], "relaxed_in": "r²SCAN", "starting_structure": "a calculated one from the Alexandria database"}, "values": {"plasma_frequency_eV": 4.8, "rms_fermi_velocity_1e5_m_per_s": 7.58, "resistivity_times_mean_free_path_1e-16_ohm_m2": 17.2, "lowest_plasma_frequency_eV": 4.03, "highest_plasma_frequency_eV": 5.51, "resistivity_times_mean_free_path_along_best_axis_1e-16_ohm_m2": 13.4, "resistivity_times_mean_free_path_along_worst_axis_1e-16_ohm_m2": 22.3}, "ground_state": {"method": "r²SCAN", "program": "dft", "energy_above_hull_meV_per_atom": 77, "magnetic_order": "none"}, "notes_on_the_results": {"notes": ["The plasma frequency is 5.51 eV at 10° from c, 4.76 at 10° from the normal to the bc plane and 4.03 along b, with a root mean square of 4.80. On their own k-mesh, these sums have 0.30 states per eV and atom at the Fermi level.", "The resistivity times λ is 13.4 × 10⁻¹⁶ Ω m² at 6° from c, 18.1 at 6° from the normal to the bc plane and 22.3 along b, with a harmonic mean of 17.2."]}, "run_times": {"this_property": ["r²SCAN single point with band energies, 5 runs (6 atoms, 432 k-points): from 6 s (bands at 516 k-points) to 20 s (bands at 1,411 k-points) on 16 vCPUs (AMD EPYC), summing to 50 s.", "BoltzTraP2, band interpolation and Boltzmann transport, 3 runs (6 atoms, 4 bands): from 5 s (205 irreducible k-points) to 12 s (1,411 irreducible k-points) on 4 vCPUs (AMD EPYC), summing to 25 s.", "Together these used 15 vCPU-minutes."]}}